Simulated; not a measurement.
{"formula": "YSe3", "space_group": "C2", "property": "band gap under pressure", "method": {"name": "r²SCAN+rVV10, from cells of slightly less and more volume with the shape and atoms relaxed, at 0 K", "program": "dft", "known_error": "In our tests of r²SCAN on nine mostly stiff crystals without moments, the gap's dE/d ln V was on average 1.0 eV from the measured one and its dE/dP 7 meV per GPa, though a soft crystal's error per GPa can be many times that."}, "caution": "Some of these results are doubtful; see the notes after them.", "values": {"gap_slope_with_pressure_meV_per_GPa": -91.3, "gap_slope_with_log_volume_eV": 3.08, "least_direct_gap_slope_with_log_volume_eV": null, "hydrostatic_bulk_modulus_GPa": 33.7}, "structure": {"cell": {"a": 18.651, "b": 5.58, "c": 4.197, "beta": 91.63}, "sites": [["Y", "4c", 0.1814, 0, 0.2819], ["Se", "4c", 0.061, 0.7503, 0.6204], ["Se", "4c", 0.0818, 0.1471, 0.7702], ["Se", "4c", 0.213, 0.5016, 0.2161]], "relaxed_in": "r²SCAN+rVV10", "starting_structure": "a calculated one from the Alexandria database"}, "ground_state": {"method": "r²SCAN+rVV10", "program": "dft", "energy_above_hull_meV_per_atom": 67, "band_gap_eV": 0.96, "magnetic_order": "none"}, "notes_on_the_results": {"notes": ["With 2% less and more volume (steps of 0.02 in ln V), and the shape and atoms relaxed, the pressure changes by +0.71 and −0.64 GPa, which is a bulk modulus of 33.7 GPa. Each 1% of volume changes a by 0.40%, b by 0.25% and c by 0.34%, and the angles too.", "The r²SCAN+rVV10 gap changes by −62 meV when squeezed and by +61 meV when stretched, so dE/d ln V is 3.08 eV and dE/dP is −91.3 meV per GPa.", "The least direct gap changes by −67 meV when squeezed and by +42 meV when stretched. Those make no single slope. The squeezed side alone gives a dE/d ln V of 3.36 eV and the stretched side 2.09, and neither counts as a result.", "The remaining notes are on the crystal's structure and ground state.", "Another structure of this formula, one built by analogy with a form of YTe₃, in space group Cmcm, lies 50 meV per atom below the crystal.", "At its size, the gap in r²SCAN+rVV10 is typically 20 to 40% too narrow, by our tests, and can be under half the real one."]}, "run_times": {"this_property": ["r²SCAN+rVV10 relaxation in a fixed cell, 7 runs (8 atoms, 192 k-points): from 17 s (3 steps) to 31 s (5 steps) on 16 vCPUs (AMD EPYC), summing to 3.0 min.", "r²SCAN+rVV10 single point with band energies, 2 runs (8 atoms, 120 k-points, bands at 46 k-points): 9 to 10 s each on 16 vCPUs (AMD EPYC).", "r²SCAN+rVV10 single point with band energies (8 atoms, 40 k-points, bands at 46 k-points): 15 s on 4 vCPUs (AMD EPYC).", "Together these used 54 vCPU-minutes."]}}